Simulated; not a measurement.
{"formula": "Sr2NiTeO6", "space_group": "Fm-3m", "property": "effective masses", "method": {"name": "r²SCAN+U without spin–orbit coupling or phonons, as the bare bands' conductivity masses, averaged over each edge's carriers at 300 K", "program": "The DFT code and BoltzTraP2 26.3.1", "known_error": "We have no test on magnets, whose masses depend strongly on the functional and the U."}, "notes": ["The distance to the next band is the least at one k-point, among the states within 0.1 eV of the edge.", "The masses are averaged over magnetic domains.", "The moments are held in their order, which a real crystal may have lost at 300 K. Another order, even of nearly the same energy, can halve or double a heavy mass.", "These masses can depend strongly on the U, and with the same U two codes differed by a quarter in one of our tests. Real carriers in such a crystal may hop as small polarons, which are left out.", "The remaining notes are on the crystal's structure and ground state.", "In our tests on oxides of divalent Mn or Ni, the gap in r²SCAN with a U was mostly too narrow, by up to 1.8 eV.", "r²SCAN+U can choose the wrong magnetic order, or give one to a crystal that really has none."], "values": {"electron_mass_mₑ": 0.34, "electron_density_of_states_mass_mₑ": 0.33, "effective_density_of_conduction_states_at_300_K_per_cm3": 4.7e+18, "distance_to_the_next_conduction_band_of_its_spin_eV": 0.8, "hole_mass_mₑ": 1.1, "hole_density_of_states_mass_mₑ": 2.4, "effective_density_of_valence_states_at_300_K_per_cm3": 9.5e+19, "distance_to_the_next_valence_band_of_its_spin_eV": 0.0}, "structure": {"cell": {"a": 7.917}, "sites": [["Sr", "8c", 0.25, 0.25, 0.25], ["Ni", "4a", 0, 0, 0], ["Te", "4b", 0.5, 0.5, 0.5], ["O", "24e", 0.2583, 0, 0]], "relaxed_in": "r²SCAN+U (U = 2.4 eV on Ni)", "starting_structure": "a calculated one from the Materials Project"}, "ground_state": {"method": "r²SCAN+U", "program": "dft", "energy_above_hull_meV_per_atom": 10, "magnetic_order": "antiferromagnetic"}, "notes_on_the_results": {"notes": ["The magnetic cell is twice as large as the crystal's primitive cell. That folds the bands, so the next band can be the same one, brought from another wavevector.", "The remaining notes are on the crystal's structure and ground state.", "The crystal lies 10 meV per atom above another structure of this formula, one from the Materials Project in space group C2/m."]}, "run_times": {"this_property": ["r²SCAN+U single point with band energies, 7 runs (20 atoms, 150 k-points, spin-polarised): from 9 s (bands at 1 k-point) to 38 s (bands at 320 k-points) on 16 vCPUs, summing to 2.3 min.", "BoltzTraP2, band interpolation and Boltzmann transport (20 atoms, 16 bands, 351 irreducible k-points): 12 s on 4 vCPUs (AMD EPYC).", "Together these used 38 vCPU-minutes."]}}